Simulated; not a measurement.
{"formula": "Cu2Al2Te3S", "space_group": "C2", "property": "point defect", "of": {"defect": "Cu vacancy"}, "method": {"name": "HSE06 supercell at one k-point, with the atoms held where r²SCAN+rVV10 left them after a search in PBEsol, and corrected for its size", "program": "VASP 6.6.1, with our DFT code for the band gap and the permittivities, and pydefect 0.10.1 for the correction", "known_error": "This sort of defect wasn't checked systematically, but donors' levels deeper than 0.1 eV were 0.3 eV from measured ones on average, and anion vacancies' 0.5 eV."}, "notes": ["Charges from +1 to −1 were calculated, in a supercell of 48 atoms whose images lie 10.9 Å apart. There, at one mean-value k-point, away from Γ, VASP relaxed six defect structures with PBEsol, and then, with r²SCAN+rVV10, the best at each charge that the defect held. A relaxation stops, often at its first step in the second functional, once it is predicted to gain under 4 meV more in the first or 8 meV in the second, and that gain is counted. One that runs out of steps may have up to 50 meV left. The size correction (after Kumagai and Oba) uses a static permittivity of 9.6 to 10.1 by axis.", "A shallow level's depth isn't the hybrid's own, since the model takes its mass and permittivity from the study in r²SCAN.", "The remaining notes are on the crystal's structure and ground state.", "r²SCAN+rVV10 puts Cu's and Ag's filled d levels too high, so such a compound's gap is typically 0.6 to 1.1 eV too narrow, and can close."], "caution": "Some of these results are doubtful; see the notes after them.", "structure": {"cell": {"a": 12.879, "b": 5.823, "c": 5.836, "beta": 116.21}, "sites": [["Cu", "4c", 0.1137, 0, 0.8369], ["Al", "4c", 0.1178, 0.4522, 0.387], ["Te", "2a", 0, 0.7277, 0], ["Te", "4c", 0.2496, 0.7212, 0.7611], ["S", "2b", 0, 0.229, 0.5]], "relaxed_in": "r²SCAN+rVV10", "starting_structure": "a calculated one from the Open Quantum Materials Database"}, "values": {"host_band_gap_eV": 2.06, "stable_charges": [0, -1], "transition_levels": [{"charges": "0/-1", "above_valence_band_eV": 0.06, "below_conduction_band_eV": 2.0, "kind": "shallow acceptor"}]}, "ground_state": {"method": "r²SCAN+rVV10", "program": "our DFT code", "energy_above_hull_meV_per_atom": 33, "magnetic_order": "none"}, "notes_on_the_results": {"notes": ["VASP then ran HSE06 on two of the defect's structures and on the perfect cell, with the atoms held. Those are the states that were stable in r²SCAN or might become so, and the hybrid hasn't tested any other charge. The valence-band top is the perfect cell's highest level, moved by r²SCAN's step from its k-point to the true top, and the gap of 2.1 eV is HSE06's by our DFT code. These values leave out spin–orbit coupling, which narrows the ground state's gap by 0.07 eV.", "As the Fermi level rises through the gap, the defect's charge goes from 0 to −1. (0/−1) is shallow: no deeper state of its hole was found, and a hydrogen-like model with a calculated band mass of 0.42 free-electron masses binds it by roughly 0.059 eV. No positive state was found to be stable in the gap.", "Counting from the valence-band top, the study from r²SCAN+rVV10's energies, in the same gap, has (0/−1) shallow, about 0.059 eV from the valence-band top by a hydrogen-like model.", "At a charge of −1, its nearest S (at first 2.29 Å away) moves about 0.05 Å outwards, and its 3 nearest Te (at first 2.56 to 2.61 Å away) move about 0.1 Å inwards.", "In HSE06 some of the charge is in a band at a charge of 0, so that state is left out.", "These further numbers aren't settled. A state at a charge of 0 isn't counted, since some of the charge is in a band. If it is counted, then by HSE06's own states, at 0 and −1, (0/−1) lies 0.01 eV inside the valence band. The energy of so spread a hole depends on the cell. At its one k-point, the perfect crystal's highest filled level lies 0.28 eV below the valence-band top, and the hole gains up to 0.11 eV by exchange with itself."]}, "run_times": {"this_property": ["Our DFT code, r²SCAN single point, 2 runs (8 atoms): 8 s (48 k-points) and 55 s (200 k-points) on 4 vCPUs.", "Our DFT code, r²SCAN single point with band energies, 3 runs (8 atoms): from 7 s (48 k-points, bands at 20 k-points) to 31 s (48 k-points, bands at 106 k-points) on 4 vCPUs, summing to 51 s.", "Our DFT code, HSE06 single point with band energies (8 atoms, 75 k-points, bands at 3 k-points): 91 s on 16 vCPUs (AMD EPYC).", "Our DFT code, r²SCAN DFPT Γ-point phonons, permittivity and Born charges with their ground state (8 atoms, 128 k-points, further k-points of its own for the field's response): 1.9 min on 16 vCPUs (AMD EPYC).", "pydefect, finite-size charge corrections, 6 runs: 2 to 3 s each on 4 vCPUs, summing to 14 s.", "Its runs, timed or not, include those on the perfect crystal, and the semilocal search for the defect's structures."]}}